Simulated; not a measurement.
{"formula": "AlOF", "space_group": "Pmmn", "property": "spin–orbit splittings at the band edges", "method": {"name": "r²SCAN with spin–orbit coupling", "program": "dft", "known_error": "In our tests on 11 semiconductors with no atom heavier than tellurium, r²SCAN's split-off energies were typically 5% under the measured ones (in Carrier and Wei, arXiv:cond-mat/0403409), while its gaps are usually too narrow, and its spin splittings have had only one test against measurement (Sakano et al., arXiv:1205.3005)."}, "notes": ["The bands, and so the gap, were made self-consistent with spin–orbit coupling, with no atom moved.", "The crystal has an inversion, which with time reversal keeps every level twofold, so no band's spins are split.", "Coordinates of k are in the reciprocal axes of the conventional cell.", "The remaining notes are on the crystal's structure and ground state.", "The gap in r²SCAN+rVV10 is typically 20 to 30% too narrow, by our tests."], "caution": "The crystal's structure or ground state is in some doubt; see the notes after the results.", "structure": {"origin_choice": 2, "cell": {"a": 2.84, "b": 3.638, "c": 5.653}, "sites": [["Al", "2a", 0.25, 0.25, 0.1479], ["O", "2b", 0.25, 0.75, 0.0878], ["F", "2b", 0.25, 0.75, 0.6483]], "relaxed_in": "r²SCAN+rVV10", "starting_structure": "a calculated one from the Alexandria database"}, "values": {"r²SCAN_gap_without_the_coupling_eV": 6.68, "r²SCAN_gap_with_the_coupling_eV": 6.68, "valence_top_at": "zone-boundary point k = (0, 0, 0.5)", "conduction_bottom_at": "Γ", "valence_spin_splitting_meV": 0, "valence_spin_splitting_coefficient_α_eV_Å": 0, "conduction_spin_splitting_meV": 0, "conduction_spin_splitting_coefficient_α_eV_Å": 0}, "ground_state": {"method": "r²SCAN+rVV10", "program": "dft", "energy_above_hull_meV_per_atom": 73, "magnetic_order": "none"}, "notes_on_the_results": {"notes": ["Without the coupling, neither edge is a threefold level that lies clear of the other bands, so no split-off energy is given.", "The remaining notes are on the crystal's structure and ground state.", "Another structure of this formula, one from the Materials Project in space group Pnma, lies 30 meV per atom below the crystal."]}, "run_times": {"this_property": ["r²SCAN single point, 2 runs (6 atoms): 6 s (144 k-points) and 8 s (630 k-points) on 4 vCPUs (Intel Xeon).", "r²SCAN single point with band energies, 2 runs (6 atoms, 144 k-points): 5 s (bands at 15 k-points) and 6 s (bands at 170 k-points) on 4 vCPUs (Intel Xeon).", "r²SCAN+SOC single point with band energies (6 atoms, 144 k-points, with a search for the band edges over many further k-points): 4 s on 16 vCPUs (AMD EPYC).", "Together these used 2.7 vCPU-minutes."]}}